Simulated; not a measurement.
{"formula": "Ca2Cu3Al9", "space_group": "C2/c", "property": "electric field gradients and quadrupole couplings", "method": {"name": "r²SCAN", "program": "dft", "known_error": "In our tests on 74 crystals, 83 quadrupole couplings of various elements lay typically 10% from the measured ones, and within 25% four times in five, though small ones can be far off."}, "notes": ["The gradients are for atoms at rest. Vzz is the tensor's principal value of largest size. A coupling is the size of eQVzz/h, for the isotope's tabulated quadrupole moment Q (Stone, IAEA, INDC(NDS)-0833, 2021). A site's number counts its element's sites in the structure's order."], "caution": "Some of these results are doubtful; see the notes after them.", "structure": {"cell": {"a": 13.197, "b": 7.523, "c": 10.507, "beta": 115.28}, "sites": [["Ca", "8f", 0.1702, 0.0825, 0.2495], ["Cu", "4c", 0.25, 0.25, 0], ["Cu", "8f", 0.0868, 0.2408, 0.502], ["Al", "4e", 0, 0.3703, 0.25], ["Al", "8f", 0.0591, 0.084, 0.9262], ["Al", "8f", 0.0978, 0.4146, 0.0448], ["Al", "8f", 0.1012, 0.3192, 0.7464], ["Al", "8f", 0.2242, 0.4173, 0.4298]], "relaxed_in": "r²SCAN", "starting_structure": "a calculated one from the Alexandria database"}, "values": {"sites": {"Ca": {"Vzz_1e21_V_per_m2": -0.22, "asymmetry": 0.6, "isotope": "43Ca", "quadrupole_coupling_size_MHz": 0.218, "highest_NQR_line_MHz": 0.045}, "Cu1": {"Vzz_1e21_V_per_m2": -1.19, "asymmetry": 0.4, "Vzz_axis": "at 53° to its shortest bond (to Al)", "isotope": "63Cu", "quadrupole_coupling_size_MHz": 6.34, "highest_NQR_line_MHz": 3.26}, "Cu2": {"Vzz_1e21_V_per_m2": -0.68, "asymmetry": 0.29, "Vzz_axis": "at 69° to its shortest bond (to Al)", "isotope": "63Cu", "quadrupole_coupling_size_MHz": 3.63, "highest_NQR_line_MHz": 1.84}, "Al1": {"Vzz_1e21_V_per_m2": 1.02, "asymmetry": 0.09, "isotope": "27Al", "quadrupole_coupling_size_MHz": 3.62, "highest_NQR_line_MHz": 1.09}, "Al2": {"Vzz_1e21_V_per_m2": 1.04, "asymmetry": 0.35, "isotope": "27Al", "quadrupole_coupling_size_MHz": 3.69, "highest_NQR_line_MHz": 1.08}, "Al3": {"Vzz_1e21_V_per_m2": 2.76, "asymmetry": 0.05, "isotope": "27Al", "quadrupole_coupling_size_MHz": 9.8, "highest_NQR_line_MHz": 2.94}, "Al4": {"Vzz_1e21_V_per_m2": 0.82, "asymmetry": 0.27, "isotope": "27Al", "quadrupole_coupling_size_MHz": 2.91, "highest_NQR_line_MHz": 0.862}, "Al5": {"Vzz_1e21_V_per_m2": 0.74, "asymmetry": 0.45, "isotope": "27Al", "quadrupole_coupling_size_MHz": 2.64, "highest_NQR_line_MHz": 0.764}}}, "ground_state": {"method": "r²SCAN", "program": "dft", "energy_above_hull_meV_per_atom": 90, "magnetic_order": "none"}, "notes_on_the_results": {"notes": ["At Cu2, a coarser mesh of k-points changes the gradient by 13%.", "By Löwdin's projections, Cu1's d orbitals hold 9.68 electrons, and dxy + dx²−y² − (dxz + dyz)/2 − dz² is −0.04, with z along the axis of Vzz; Cu2's d orbitals hold 9.67 electrons, and dxy + dx²−y² − (dxz + dyz)/2 − dz² is −0.02, with z along the axis of Vzz. These counts move charge from anions to cations, so they compare only between sites with like neighbours, and to about 0.03 electron. A positive imbalance makes Vzz more positive, but uneven p orbitals, which aren't counted, often outweigh it.", "At Ca, Al1, Al2, Al3, Al4 and Al5, a coarser mesh of k-points may change the gradient by up to a quarter, or by 0.04 × 10²¹ V/m² where it is small."]}, "run_times": {"this_property": ["r²SCAN single point with electric field gradients, 2 runs (28 atoms): 27 s (144 k-points) and 38 s (240 k-points) on 16 vCPUs (Intel Xeon).", "r²SCAN single point (28 atoms, 200 k-points): 52 s on 16 vCPUs (Intel Xeon).", "Together these used 31 vCPU-minutes."]}}